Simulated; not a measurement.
{"step": "a step that breaks Al6–O86, Al8–O77, Al47–F236 and O94–H237 and forms Al6–F236, Al52–F236, O77–H237 and O86–H237, which the search gave in place of Al–O + HF → Al–F + H–O", "site": "one of the stack's own Al–O bonds", "place": "0.6 Å into the amorphous Al₂O₃ from interface 1, amorphous Al₂O₃ under amorphous SiO₂", "stack": "amorphous Al₂O₃ on amorphous SiO₂", "model": "The clean cell has 235 atoms and is 11.0 × 11.0 Å in the plane. It repeats 11 Å of amorphous Al₂O₃ and 13 Å of amorphous SiO₂, with no vacuum. The periodic stack has 11 Å of amorphous Al₂O₃ and 13 Å of amorphous SiO₂, with two abrupt interfaces and no hydrogen. Both glasses were melted and quenched together, with walls to keep their cations from mixing, on the learned potential NEP89, and then annealed on the learned potential PET-MAD, while a restraint kept the layers from polarising along the normal. This one was chosen from 8 that r²SCAN relaxed, by their energies, gaps, built-in fields and odd coordinations. r²SCAN aged it by keeping whichever of 140 local disturbances lowered it, and relaxed its atoms and its period at a fixed area. It is one model of many possible local structures.", "method": "Plane-wave PAW DFT in our DFT code, with waves that fade out about a cutoff of 510 eV and end at 561, the one k-point (¼, ¼, ¼) and 0.01 eV of Gaussian smearing. A model of springs sketched routes for this step, with its possible partners and the sides from which they meet. PET-MAD and another learned potential followed those, and proposed 2 routes. The meta-GGA r²SCAN took a single point at each one's top, and relaxed the ends of each, with all atoms free in a fixed lattice. It ran a climbing-image nudged elastic band of five inner images on 2 of them, and the one with about the lowest top is given, with a preference for the named bonds and for low ends. The screened hybrid HSE06 then relaxed that route's ends and band again. The values in the double range-separated hybrid HISS are single points on HSE06's structures. The values in r²SCAN+rVV10 and the GGA RPBE are single points on r²SCAN's structures. The periodic images of each stage's fitted dipole are removed by this study's own model of layered dielectrics. Every functional's start, top and end were solved with a search for lower electronic states. This is one step at one site of one model, and another mechanism can be lower. The energies have no vibrations, tunnelling or temperature.", "known_errors": "Against 10 measured activation energies of H₂'s reaction with dangling bonds and of the H's loss, with zero-point terms, HSE06 was 0.35 eV off on average (16% of their size). That missed our marks, but beat predicting no change between like cases. The others' mean misses were: HISS 0.36 eV (17%), r²SCAN 0.39 eV (18%). At the Si and Ge of a channel, its barriers counted from H₂ in the gas were on average 0.33 eV too low (21%), and its energies to free an H atom 0.48 eV too high (18%). Some of the measured barriers count from H₂ dissolved in the oxide, which could move that first error by 0.1 eV (6%) either way. Those are all in Si, SiGe, SiC or SiO₂, and no other material's, passivant's or step's energy was checked. In 162 cases drawn at random, a wider search from another seed found a top over 0.1 eV lower in r²SCAN for 11, by up to 1.05 eV (65% of its barrier). In 124 cases, VASP's r²SCAN barrier on the same structures differed by 0.01 eV on average (0.9%).", "notes": ["The path was begun for the named step, so a more direct one between these ends can be much lower.", "In HSE06 and r²SCAN the step between the relaxed ends differs from its name, as O94–H237 also breaks, F236–H237 is parted at both ends and O77–H237 also forms."], "conventions": "The reaction energy is the end's less the start's. Each is this route's own local minimum, with the reactants or the products side by side, and their lowest form can lie well under it. Atoms keep their numbers in the clean stack, but for added ones and the site's own H, which follow those, and z runs across the layers. Each near atom is given in one periodic image, so a bond may cross the cell's edge. An IAO charge is an atom's charge in our DFT code's intrinsic atomic orbitals.", "bonds_in_HSE06": {"broken": ["Al6–O86", "Al8–O77", "Al47–F236", "O94–H237"], "formed": ["Al6–F236", "Al52–F236", "O77–H237", "O86–H237"]}, "barrier_eV": {"HSE06": 2.56, "HISS": 2.62, "r²SCAN": 2.62, "r²SCAN+rVV10": 2.64, "RPBE": 2.54}, "reverse_barrier_eV": {"HSE06": 2.26, "HISS": 2.27, "r²SCAN": 2.23, "r²SCAN+rVV10": 2.17, "RPBE": 2.44}, "reaction_energy_eV": {"HSE06": 0.3, "HISS": 0.35, "r²SCAN": 0.39, "r²SCAN+rVV10": 0.47, "RPBE": 0.1}, "eV over the neutral site alone and HF in the gas": {"start": {"HSE06": -0.98, "HISS": -1.1, "r²SCAN": -1.24, "r²SCAN+rVV10": -1.42, "RPBE": -0.42}, "top": {"HSE06": 1.58, "HISS": 1.52, "r²SCAN": 1.38, "r²SCAN+rVV10": 1.22, "RPBE": 2.12}, "end": {"HSE06": -0.68, "HISS": -0.75, "r²SCAN": -0.84, "r²SCAN+rVV10": -0.95, "RPBE": -0.32}}, "agreement_of_the_functionals": {"spread_of_the_barrier": "0.10 eV, or 4% of HSE06's barrier", "all_give_the_reaction_energy_one_sign": true}, "paths": {"HSE06": {"distance_along_it_angstrom": [0.0, 2.77, 5.29, 7.54, 9.79, 12.09, 14.21], "uncorrected_energy_eV": [0.0, 0.6, 0.68, 0.83, 2.55, 0.5, 0.29], "lengths_angstrom": {"Al6–O86": [1.95, 1.92, 2.02, 2.28, 2.75, 3.01, 3.1], "Al6–F236": [3.99, 2.77, 3.13, 1.75, 1.95, 1.77, 1.77], "Al8–O77": [2.04, 2.05, 1.92, 1.9, 1.98, 2.2, 2.84], "Al47–F236": [1.8, 3.39, 3.88, 4.38, 3.62, 3.65, 3.62], "Al52–F236": [3.79, 1.95, 2.97, 2.3, 2.47, 1.88, 1.82], "O77–H237": [4.56, 4.69, 3.93, 3.95, 3.54, 3.19, 1.35], "O86–H237": [3.14, 2.99, 2.9, 2.9, 1.73, 1.0, 1.07], "O94–H237": [1.04, 0.97, 2.74, 2.97, 2.57, 3.11, 4.33], "F236–H237": [1.32, 1.87, 1.56, 1.75, 0.96, 2.16, 3.03]}}, "r²SCAN": {"distance_along_it_angstrom": [0.0, 2.55, 3.29, 5.55, 7.88, 10.02, 12.24], "uncorrected_energy_eV": [0.0, 0.74, 0.87, 0.88, 2.62, 0.63, 0.39], "lengths_angstrom": {"Al6–O86": [1.95, 1.94, 1.95, 2.2, 2.75, 3.0, 3.08], "Al6–F236": [3.99, 2.73, 2.28, 1.76, 1.95, 1.77, 1.77], "Al8–O77": [2.03, 2.08, 2.0, 1.9, 1.98, 2.11, 2.83], "Al47–F236": [1.8, 3.25, 3.55, 4.42, 3.6, 3.65, 3.61], "Al52–F236": [3.8, 1.9, 2.02, 2.38, 2.49, 1.89, 1.83], "O77–H237": [4.56, 4.62, 4.63, 3.96, 3.55, 3.2, 1.32], "O86–H237": [3.14, 2.85, 2.8, 2.85, 1.73, 1.0, 1.1], "O94–H237": [1.05, 0.98, 1.02, 2.89, 2.58, 3.08, 4.34], "F236–H237": [1.31, 1.61, 1.4, 1.77, 0.97, 2.18, 3.07]}}}, "hydrogen's_vibrations_in_r²SCAN": {"moving_atoms_with_all_others_held": ["H237"], "harmonic_modes_per_cm": {"start": [1159, 1218, 2274], "top": ["357i", 1075, 3081], "end": [1011, 1468, 1608]}, "zero_point_energy_to_add_eV": {"barrier": {"H": -0.031, "D": -0.022}, "reverse_barrier": {"H": 0.004, "D": 0.003}, "reaction_energy": {"H": -0.035, "D": -0.025}}}, "rates": {"about": "Estimates as (kT/h) exp(−barrier/kT), with any zero-point term above, and with no entropy or tunnelling. They are for atoms that already lie as at that end, so the supply of a reactant isn't in them. A barrier under 0.15 eV has none, nor has a path with no top between its ends, or an end that is held or that lies over a dip. The isotope ratio is from the harmonic partition functions of the modes above. An error of 0.1 eV is a factor of 18 at 125 °C, and of 6 at 400 °C.", "forward at 125 °C": {"log10_per_second": {"HSE06": -19.1, "HISS": -19.9, "r²SCAN": -19.9, "r²SCAN+rVV10": -20.1, "RPBE": -18.8}, "spread_in_decades": 1.3, "rate_over_that_with_D_for_every_moving_H": 1.3}, "forward at 400 °C": {"log10_per_second": {"HSE06": -5.8, "HISS": -6.2, "r²SCAN": -6.2, "r²SCAN+rVV10": -6.4, "RPBE": -5.6}, "spread_in_decades": 0.8, "rate_over_that_with_D_for_every_moving_H": 1.3}, "reverse at 125 °C": {"log10_per_second": {"HSE06": -15.7, "HISS": -15.9, "r²SCAN": -15.4, "r²SCAN+rVV10": -14.6, "RPBE": -18.0}, "spread_in_decades": 3.4, "rate_over_that_with_D_for_every_moving_H": 1.0}, "reverse at 400 °C": {"log10_per_second": {"HSE06": -3.8, "HISS": -3.9, "r²SCAN": -3.6, "r²SCAN+rVV10": -3.1, "RPBE": -5.2}, "spread_in_decades": 2.1, "rate_over_that_with_D_for_every_moving_H": 1.1}}, "electrons_in_HSE06": {"gap of amorphous Al₂O₃, eV": 5.44, "start": {"iao_charges": {"F236": -0.51, "H237": 0.41, "Al6": 1.35, "O86": -0.88}}, "top": {"iao_charges": {"F236": -0.34, "H237": 0.47, "Al6": 1.38, "O86": -0.94}}, "end": {"iao_charges": {"F236": -0.5, "H237": 0.38, "Al6": 1.39, "O86": -0.82}}}, "ends_in_HSE06": {"start": [{"atom": "F236", "bonds_angstrom": {"Al47": 1.798}}, {"atom": "H237", "bonds_angstrom": {"O94": 1.038}}, {"atom": "Al6", "bonds_angstrom": {"O110": 1.746, "O206": 1.814, "O98": 1.826, "O86": 1.946, "O94": 2.0}}, {"atom": "O86", "bonds_angstrom": {"Si164": 1.688, "Al52": 1.797, "Al6": 1.946}, "bond_angles_degrees": [114.0, 114.1, 117.5]}], "end": [{"atom": "F236", "bonds_angstrom": {"Al6": 1.773, "Al52": 1.824}, "bond_angles_degrees": [130.4]}, {"atom": "H237", "bonds_angstrom": {"O86": 1.074, "O77": 1.349}, "bond_angles_degrees": [166.6]}, {"atom": "Al6", "bonds_angstrom": {"F236": 1.773, "O110": 1.789, "O98": 1.8, "O206": 1.826, "O94": 1.91}}, {"atom": "O86", "bonds_angstrom": {"H237": 1.074, "Si164": 1.675, "Al52": 1.871}, "bond_angles_degrees": [100.9, 105.9, 135.8]}]}, "near_atoms_in_HSE06_angstrom": {"start": {"H237": [-0.69, -1.21, -0.88], "F236": [-1.57, -0.65, -1.7], "O86": [0.83, 0.59, 1.19], "Al52": [0.74, 1.87, -0.07], "O116": [-0.83, 1.89, -0.92], "Al6": [1.6, -1.12, 0.68], "O94": [-0.13, -1.69, -0.15], "O206": [0.66, -1.9, 2.02], "Al39": [-1.15, -2.04, 1.32], "O62": [2.25, 1.51, -0.94], "O122": [-2.01, -0.83, 2.23], "Al47": [-2.49, 0.89, -1.67], "O110": [3.22, -0.58, 1.05], "O213": [-2.71, -2.04, 0.21], "Si164": [1.33, 1.15, 2.7], "O98": [2.15, -2.41, -0.49], "O77": [-1.76, 2.31, 1.8], "O178": [0.54, 3.49, 0.52], "O205": [-1.57, 1.3, -3.3], "Al23": [0.61, -3.28, -0.87], "Al8": [-1.39, 3.51, 0.2], "O75": [0.52, -2.8, -2.58], "O104": [1.75, -0.15, 3.58], "O166": [2.48, 2.17, 2.35], "O203": [0.21, 2.03, 3.45], "O200": [-3.98, -0.28, -2.26], "Al22": [-3.55, 2.12, 1.37], "Si148": [-1.4, 2.2, 3.4], "Al10": [-3.5, -1.6, -3.28]}, "top, those over 0.1 Å from the start": {"H237": [0.0, 0.0, 0.0], "F236": [0.57, -0.42, -0.65], "O86": [0.61, 0.85, 1.38], "Al52": [0.81, 1.95, 0.02], "O116": [-0.78, 1.81, -0.86], "Al6": [1.53, -1.61, 0.57], "O94": [-0.11, -2.56, 0.14], "O206": [0.61, -1.7, 2.11], "Al39": [-1.16, -2.18, 1.45], "O62": [2.3, 1.59, -0.9], "Al47": [-2.6, 1.03, -1.61], "O110": [3.04, -0.76, 0.93], "O213": [-2.63, -1.99, 0.12], "Si164": [1.24, 1.32, 2.81], "O98": [2.2, -2.68, -0.68], "O77": [-1.8, 2.4, 1.89], "O205": [-1.58, 1.19, -3.17], "Al23": [0.61, -3.57, -1.01], "Al8": [-1.4, 3.55, 0.32], "O75": [0.43, -2.84, -2.66], "O104": [1.7, 0.04, 3.7], "O166": [2.45, 2.27, 2.41], "O203": [0.18, 2.24, 3.63], "O200": [-3.82, -0.35, -2.15], "Si148": [-1.43, 2.29, 3.49]}, "end, those over 0.1 Å from the start": {"H237": [-0.62, 1.5, 1.89], "F236": [0.66, -0.07, -0.36], "O86": [0.4, 1.17, 1.76], "Al52": [0.7, 1.72, -0.01], "O116": [-0.92, 1.94, -0.89], "Al6": [1.46, -1.43, 0.46], "O94": [-0.13, -2.38, 0.02], "O206": [0.58, -1.56, 2.05], "O62": [2.26, 1.65, -0.95], "O122": [-2.12, -0.92, 2.33], "Al47": [-2.56, 1.06, -1.57], "O110": [3.02, -0.68, 0.93], "Si164": [1.16, 1.4, 3.23], "O98": [2.2, -2.6, -0.69], "O77": [-1.76, 2.1, 2.29], "O205": [-1.59, 1.2, -3.2], "Al23": [0.63, -3.51, -1.0], "Al8": [-1.27, 3.7, -0.01], "O75": [0.46, -2.83, -2.67], "O104": [1.64, -0.01, 3.85], "O166": [2.33, 2.39, 2.92], "O203": [0.04, 2.12, 4.15], "O200": [-3.8, -0.33, -2.11], "Al22": [-3.41, 2.09, 1.53], "Si148": [-1.57, 2.09, 3.92]}}, "other_routes_in_r²SCAN": ["Its top lies 0.04 eV over the given one's, and in it O116–H237 also breaks and F236–H237 doesn't change as named."], "run_times": ["r²SCAN relaxation in our DFT code (235 atoms): 40 s on 16 vCPUs (AMD EPYC).", "r²SCAN single point with a search for lower states in our DFT code, 4 runs (235 to 237 atoms): 67 to 379 s each on 16 vCPUs (AMD EPYC, Intel Xeon).", "sketches of the reaction's routes from a model of springs: 3 s on 2 vCPUs (AMD EPYC).", "searches for saddles and their ends with a learned potential, and not DFT (237 atoms): 73 s on one shared H100.", "r²SCAN single point in our DFT code, 2 runs (237 atoms): 76 to 90 s each on 16 vCPUs (Intel Xeon).", "r²SCAN relaxation of a reaction's end in our DFT code, 4 runs (237 atoms): 64 to 170 s each on 16 vCPUs (AMD EPYC, Intel Xeon).", "search of the reaction's routes with the learned potential PET-MAD (237 atoms): 1,137 s on 16 vCPUs (AMD EPYC).", "r²SCAN elastic band in our DFT code, 2 runs (237 atoms): 534 to 1,159 s each on 16 vCPUs (Intel Xeon).", "HSE06 relaxation in our DFT code (235 atoms): 16 s on one H200.", "HSE06 single point with a search for lower states in our DFT code (235 atoms): 25 s on one H200.", "HSE06 relaxation of a reaction's end in our DFT code, 2 runs (237 atoms): 220 to 411 s each on 16 vCPUs (Intel Xeon).", "HSE06 elastic band in our DFT code (237 atoms): 7,342 s on 16 vCPUs (Intel Xeon).", "HSE06 single point with a search for lower states in our DFT code, 3 runs (237 atoms): 892 to 1,466 s each on 16 vCPUs (AMD EPYC, Intel Xeon).", "HISS single point with a search for lower states in our DFT code, 3 runs (237 atoms): 893 to 1,487 s each on 16 vCPUs (AMD EPYC, Intel Xeon).", "HISS single point with a search for lower states in our DFT code (235 atoms): 36 s on one H200.", "RPBE single point with a search for lower states in our DFT code, 4 runs (235 to 237 atoms): 81 to 182 s each on 16 vCPUs (AMD EPYC, Intel Xeon).", "r²SCAN+rVV10 single point with a search for lower states in our DFT code, 4 runs (235 to 237 atoms): 94 to 477 s each on 16 vCPUs (AMD EPYC, Intel Xeon).", "r²SCAN displacements of hydrogen in our DFT code, 3 runs (237 atoms): 105 to 358 s each on 16 vCPUs (AMD EPYC, Intel Xeon)."]}